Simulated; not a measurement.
{"formula": "Y5Fe2Ag", "space_group": "I4/mcm", "property": "magnetic moments under pressure", "method": {"name": "r²SCAN, from cells of slightly less and more volume with the shape and atoms relaxed, at 0 K", "program": "dft", "known_error": "In our tests of r²SCAN on three strongly magnetic metals, the net moment's fall with pressure was within 12% of the measured one in two of them, but three times too small in YFe₂, and in 29 crystals whose d ln m/d ln V was 1 or more, another meta-GGA found no magnetic order in half, and typically differed by a factor of two in the rest."}, "notes": ["The remaining notes are on the crystal's structure and ground state.", "r²SCAN puts the magnetic metals Cr, Fe and Co too low in energy beside many of their compounds, so one that has been made can seem unstable, most of all where that element is among its competing phases.", "r²SCAN can give a metal moments that are too large, or that the real one lacks, and can choose the wrong order."], "caution": "The crystal's structure or ground state is in some doubt; see the notes after the results.", "structure": {"cell": {"a": 7.406, "c": 14.769}, "sites": [["Y", "4c", 0, 0, 0], ["Y", "16l", 0.1737, 0.6737, 0.1404], ["Fe", "8h", 0.3907, 0.8907, 0], ["Ag", "4a", 0, 0, 0.25]], "relaxed_in": "r²SCAN", "starting_structure": "a calculated one from the Alexandria database"}, "values": {"log_moment_slope_with_log_volume": 0.93, "hydrostatic_bulk_modulus_GPa": 53.8}, "ground_state": {"method": "r²SCAN", "program": "dft", "energy_above_hull_meV_per_atom": 77, "magnetic_order": "antiferromagnetic", "kind_of_order_is_decided_in_this_method": false}, "notes_on_the_results": {"notes": ["With 2% less and more volume (steps of 0.02 in ln V), and the shape and atoms relaxed, in the same magnetic order, the pressure changes by +1.11 and −1.04 GPa, which is a bulk modulus of 53.8 GPa. Each 1% of volume changes a by 0.25% and c by 0.51%.", "The integral of the spin density's size, which is 1.06 μB per atom, changes by −1.89% when squeezed and by +1.83% when stretched, so d ln m/d ln V is 0.93.", "The remaining notes are on the crystal's structure and ground state.", "The magnetic order is undecided, since the lowest states are too close to rank with confidence.", "In its magnetic order, a distortion strains the crystal by up to 2.1% and shifts atoms by up to 0.02 Å, which is averaged out in the structure that is given."]}, "run_times": {"this_property": ["r²SCAN relaxation in a fixed cell, 8 runs (32 atoms, 128 k-points, spin-polarised): from 2.6 min (2 steps) to 5.2 min (3 steps) on 16 vCPUs, summing to 30 min."]}}